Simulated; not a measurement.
{"formula": "Cr2P3TeO12", "space_group": "Cc", "property": "Bader charges", "method": {"name": "r²SCAN+U (U = 1 eV on Cr), with Bader's analysis of the density", "program": "our DFT code", "known_error": "In our tests on over 100 crystals, our DFT code's and VASP's mean charges of an element differed by 0.01 e in the median, and by about 0.3 e at most, in perchlorates, where our DFT code's match a calculation with all the electrons."}, "notes": ["Sites are numbered by element in the order of the structure's list, and are given only where an element's atoms differ by 0.05 e or more.", "A Bader charge is not an oxidation state: in a salt it's usually smaller, and in an alloy it also counts how the atoms share the space.", "Our own script averages the atoms' charges, and gives any maximum of the density on a bond between two like atoms of a non-metal or metalloid to those atoms.", "The values leave out spin–orbit coupling.", "The remaining notes are on the crystal's structure and ground state.", "In our tests on oxides, the gap in r²SCAN with a U missed measured ones by 0.5 eV on average, and was about as often too wide as too narrow.", "With spin–orbit coupling a gap in r²SCAN+U is usually too narrow, so it needn't be nearer the real one than the gap without.", "r²SCAN+U can choose the wrong magnetic order, or give one to a crystal that really has none."], "caution": "The crystal's structure or ground state is in some doubt; see the notes after the results.", "structure": {"cell": {"a": 14.691, "b": 8.459, "c": 8.726, "beta": 122.79}, "sites": [["Cr", "4a", 0, 0.2469, 0], ["Cr", "4a", 0.2047, 0.2514, 0.6169], ["P", "4a", 0.1018, 0.4592, 0.8013], ["P", "4a", 0.2405, 0.115, 0.2896], ["P", "4a", 0.462, 0.3851, 0.8219], ["Te", "4a", 0.3608, 0.2348, 0.0747], ["O", "4a", 0.0128, 0.3423, 0.7962], ["O", "4a", 0.0342, 0.45, 0.1254], ["O", "4a", 0.0578, 0.181, 0.4963], ["O", "4a", 0.1476, 0.188, 0.1171], ["O", "4a", 0.1589, 0.45, 0.4772], ["O", "4a", 0.187, 0.3486, 0.8066], ["O", "4a", 0.2472, 0.1523, 0.4637], ["O", "4a", 0.2489, 0.0628, 0.7742], ["O", "4a", 0.3438, 0.1921, 0.3013], ["O", "4a", 0.3613, 0.3076, 0.8077], ["O", "4a", 0.4548, 0.4344, 0.3367], ["O", "4a", 0.4607, 0.3551, 0.6499]], "relaxed_in": "r²SCAN+U (U = 1 eV on Cr)", "starting_structure": "a calculated one from the Materials Project"}, "values": {"mean_charges_e": {"Cr": 2.02, "P": 3.9, "Te": 1.89, "O": -1.47}, "charges_of_unlike_sites_e": {"O1": -1.39, "O2": -1.5, "O3": -1.49, "O4": -1.49, "O5": -1.5, "O6": -1.45, "O7": -1.51, "O8": -1.48, "O9": -1.41, "O10": -1.45, "O11": -1.45, "O12": -1.5}, "mean_basin_volumes_Å3": {"Cr": 7.7, "P": 2.8, "Te": 22.0, "O": 15.0}}, "ground_state": {"method": "r²SCAN+U", "program": "our DFT code", "energy_above_hull_meV_per_atom": 94, "magnetic_order": "ferrimagnetic"}, "notes_on_the_results": {"notes": ["The remaining notes are on the crystal's structure and ground state.", "The crystal's relaxation began in space group R-3c with 36 atoms in the primitive cell, and didn't keep that symmetry.", "The ground state's band edges weren't searched for again with spin–orbit coupling, so its gap with that may be too wide."]}, "run_times": {"this_property": ["Our DFT code, r²SCAN+U single point with Bader charges (36 atoms, 100 k-points, spin-polarised): 2.5 min on 16 vCPUs (Intel Xeon)."]}}